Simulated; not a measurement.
{"formula": "V4Rh4Ir5", "space_group": "I4/m", "property": "Bader charges", "method": {"name": "r²SCAN, with Bader's analysis of the density", "program": "our DFT code", "known_error": "In our tests on over 100 crystals, our DFT code's and VASP's mean charges of an element differed by 0.01 e in the median, and by about 0.3 e at most, in perchlorates, where our DFT code's match a calculation with all the electrons."}, "notes": ["Sites are numbered by element in the order of the structure's list, and are given only where an element's atoms differ by 0.05 e or more.", "A Bader charge is not an oxidation state: in a salt it's usually smaller, and in an alloy it also counts how the atoms share the space.", "Our own script averages the atoms' charges, and gives any maximum of the density on a bond between two like atoms of a non-metal or metalloid to those atoms.", "Electrons between the atoms, as in an electride, count as an atom's unless the density has a maximum there.", "The values leave out spin–orbit coupling."], "structure": {"cell": {"a": 9.666, "c": 3.82}, "sites": [["V", "8h", 0.1372, 0.2348, 0], ["Rh", "8h", 0.0887, 0.6186, 0], ["Ir", "2a", 0, 0, 0], ["Ir", "8h", 0.3076, 0.4499, 0]], "relaxed_in": "r²SCAN", "starting_structure": "a calculated one from the Alexandria database"}, "values": {"mean_charges_e": {"V": 1.3, "Rh": -0.43, "Ir": -0.69}, "charges_of_unlike_sites_e": {"Ir1": -0.55, "Ir2": -0.73}, "mean_basin_volumes_Å3": {"V": 8.8, "Rh": 15.2, "Ir": 16.5}}, "ground_state": {"method": "r²SCAN", "program": "our DFT code", "energy_above_hull_meV_per_atom": 64, "magnetic_order": "none"}, "run_times": {"this_property": ["Our DFT code, r²SCAN single point with Bader charges (13 atoms, 648 k-points): 24 s on 16 vCPUs (Intel Xeon)."]}}